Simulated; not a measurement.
{"formula": "CsYZnSe3", "space_group": "Cmcm", "property": "the gap in a hybrid that is tuned to an exact condition in this crystal", "method": {"name": "an optimally tuned hybrid, starting from the crystal as relaxed in r²SCAN+rVV10", "program": "Our DFT code; Quantum ESPRESSO 7.5 and the patched development version 8.0dev_s227 for the tuning; Wannier90 4.0.3", "run_in": "an optimally tuned hybrid with spin–orbit coupling", "in_general": "It is a PBE-based variant of Wing et al.'s hybrid (arXiv:2012.03278). Exact exchange has a share 1/ε∞ at long range. At short range it is tuned until removing an electron from a valence Wannier function costs its level's depth. Elements beyond Ni bring spin–orbit coupling. On 16 simple solids' measured cells, ours missed measured gaps by 0.13 eV on average, 0.4 at worst, allowing for omitted zero-point motion. Quantum ESPRESSO gives the energies, Wannier90 the function, pydefect the images' term and our DFT code the bands. Our own scripts find the share and the function's level and spread, and take spin–orbit coupling and off-mesh edges from a simpler hybrid.", "caveats": ["With r²SCAN's permittivity in place of a hybrid's, this version's gaps lay 0.1 eV under the published method's on average in 16 solids, and 0.3 eV under at most."]}, "notes": ["The crystal as relaxed in r²SCAN+rVV10 was calculated, with no atom moved, in a hybrid based on PBE whose share of exact exchange changes smoothly with the distance between electrons, from one value to another, and is half-way at 1.3 Å. That distance, set by a range parameter of 0.2 per bohr, is held fixed. Quantum ESPRESSO and Wannier90 tuned the share, and our DFT code gave the bands.", "The share at short range was tuned on a Wannier function of the topmost isolated valence bands (9 per formula unit), the one whose mean level was highest in a first trial. Its centre is at Se, and its spread is 2.59 Å²."], "values": {"band_gap_by_the_optimally_tuned_hybrid_in_eV": 3.71, "excess_of_the_least_direct_gap_over_the_band_gap_by_the_optimally_tuned_hybrid_in_eV": 0.1, "tuned_share_of_exact_exchange_at_short_range_in_%": 37, "spread_of_the_Wannier_function_that_it's_tuned_on_in_Å²": 2.59}, "structure": {"cell": {"a": 4.129, "b": 15.784, "c": 10.908}, "sites": [["Cs", "4c", 0, 0.2589, 0.25], ["Y", "4a", 0, 0, 0], ["Zn", "4c", 0, 0.5409, 0.25], ["Se", "4c", 0, 0.946, 0.25], ["Se", "8f", 0, 0.3807, 0.5587]], "relaxed_in": "r²SCAN+rVV10", "starting_structure": "a measured one from the Crystallography Open Database"}, "notes_on_the_results": {"notes": ["At long range the share is 19.9%, the inverse of the electronic permittivity, which by perturbation theory in r²SCAN is 5.04, the mean of the principal values 4.16, 5.46 and 5.49.", "In exact theory, taking an electron out of the highest filled level costs just that level's depth. A solid's bands are too spread out to show whether a hybrid obeys this, so it is asked of the function. In a cell of 36 atoms, with 0.40 eV added for the hole's periodic images, taking the electron out cost 0.16 eV more than the depth at a share of 28%, and within 0.01 eV of the depth at a share of 37%. A straight line through those gives the tuned share, 37.0%. An error of a tenth in the images' term would move that by 2.3 points.", "Band gap in the tuned hybrid, with spin–orbit coupling: 3.71 eV, indirect, from Γ to the zone-boundary point k = (0, 1, 0). The least direct gap is 3.80 eV, at Γ. Without the coupling the band gap is 3.82 eV. The change that the coupling makes was found on a coarser k-mesh. Here k is in the reciprocal axes of the conventional cell."]}, "run_times": {"this_calculation": ["Our DFT code, r²SCAN DFPT permittivity and Born charges with their ground state (12 atoms, 81 k-points, 81-point k-mesh for the density and further k-points of its own for the field's response): 76 s on 16 vCPUs (Intel Xeon).", "pydefect, image-charge correction: 2 s on 4 vCPUs (AMD EPYC).", "Our DFT code, PBE-based global hybrid single point with band energies, 2 runs (12 atoms): 53 s (12 k-points, bands at 4 k-points) and 1.8 min (48 k-points, bands at 1 k-point) on 16 vCPUs (AMD EPYC).", "Our DFT code, range-separated hybrid single point, 2 runs (12 atoms): 27 s (12 k-points) and 1.9 min (48 k-points) on 16 vCPUs (AMD EPYC).", "Our DFT code, r²SCAN+SOC single point with band energies (12 atoms, 20 k-points, with a search for the band edges over many further k-points): 10 s on 16 vCPUs (AMD EPYC).", "Our DFT code, PBE-based global hybrid+SOC single point (12 atoms, 12 k-points): 5.3 min on 16 vCPUs (AMD EPYC)."]}}